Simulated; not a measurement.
{"formula": "AgInTeSe", "space_group": "I2_12_12_1", "property": "pair of antisites", "of": {"defect": "Ag and In on each other's sites", "charge": 0}, "method": {"name": "r²SCAN+rVV10 supercell, relaxed in a fixed cell", "program": "dft", "known_error": "It wasn't checked against measurement; in our tests larger cells changed it by up to 0.52 eV, and may change it by more where the two atoms aren't neighbours or leave their sites."}, "notes": ["Two nearby atoms of unlike elements, from among Ag, In and Te, were exchanged in a supercell of 64 atoms that repeats every 12.7 Å, and all atoms were relaxed in the fixed cell.", "Only the neutral defect was calculated, though in a crystal with a gap a charged one may cost less.", "The values leave out spin–orbit coupling.", "The remaining notes are on the crystal's structure and ground state.", "r²SCAN+rVV10 puts Cu's and Ag's filled d levels too high, so such a compound's gap is typically 0.6 to 1.1 eV too narrow, and can close.", "With spin–orbit coupling a gap in r²SCAN+rVV10 is usually too narrow, so it needn't be nearer the real one than the gap without."], "structure": {"cell": {"a": 6.239, "b": 6.37, "c": 12.242}, "sites": [["Ag", "4c", 0, 0.25, 0.1101], ["In", "4c", 0, 0.25, 0.6203], ["Te", "4a", 0.7618, 0, 0.25], ["Se", "4b", 0.25, 0.9871, 0]], "relaxed_in": "r²SCAN+rVV10", "starting_structure": "a calculated one from the Materials Project"}, "values": {"energy_to_exchange_two_nearby_atoms_eV": 0.89}, "ground_state": {"method": "r²SCAN+rVV10", "program": "dft", "energy_above_hull_meV_per_atom": 11, "magnetic_order": "none"}, "notes_on_the_results": {"notes": ["The cheapest pair is Ag–In (4.46 Å), whose exchange takes 0.89 eV.", "The mean distance to the atoms that were nearest to each site goes from 2.71 to 2.73 Å with In on Ag's site (2 Te and 2 Se, which end at 2.67 to 2.83 Å) and from 2.70 to 2.68 Å with Ag on In's site (2 Te and 2 Se, which end at 2.58 to 2.83 Å).", "The crystal's gap in r²SCAN+rVV10 is 0.46 eV, and the swap leaves no level deep in it, and no free electrons or holes.", "A learned potential (PET-OMat) gave DFT its first guesses, and found no other low minimum by pushing the atoms around this pair, leaving aside any in which it goes back. Also relaxed: Ag–In (4.54 Å), at the same energy; Ag–In (4.25 Å), 0.03 eV higher. Further pairs were relaxed only with that potential, which puts Ag–Te (2.77 Å) and In–Te (2.78 Å) higher, though it can misrank them."]}, "run_times": {"this_property": ["The learned potential PET-OMat, relaxations of a supercell with an antisite pair (64 atoms, 5 defect positions): 38 s on 16 vCPUs (Intel Xeon).", "r²SCAN+rVV10 relaxation in a fixed cell, 4 runs (64 atoms, 9 k-points, 5 steps): 2.0 to 2.8 min each on 16 vCPUs (Intel Xeon), summing to 9.4 min.", "r²SCAN+rVV10 single point, 9 runs (64 atoms): from 1.9 min (9 k-points, spin-polarised) to 8.0 min (3×3×3 k-mesh) on 16 vCPUs (Intel Xeon), summing to 29 min.", "r²SCAN+rVV10 single point, 2 runs (8 atoms): 18 s (72 k-points) and 32 s (216 k-points) on 4 vCPUs (Intel Xeon 6975P-C).", "Together these used 11 vCPU-hours.", "Its runs, timed or not, include those on the perfect crystal."]}}